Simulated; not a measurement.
{"formula": "Sr2Mg3Ga2", "space_group": "C2/m", "property": "Bader charges", "method": {"name": "r²SCAN, with Bader's analysis of the density", "program": "our DFT code", "known_error": "In our tests on over 100 crystals, our DFT code's and VASP's mean charges of an element differed by 0.01 e in the median, and by about 0.3 e at most, in perchlorates, where our DFT code's match a calculation with all the electrons."}, "notes": ["Sites are numbered by element in the order of the structure's list, and are given only where an element's atoms differ by 0.05 e or more.", "A Bader charge is not an oxidation state: in a salt it's usually smaller, and in an alloy it also counts how the atoms share the space.", "Our own script averages the atoms' charges, and gives any maximum of the density on a bond between two like atoms of a non-metal or metalloid to those atoms.", "Electrons between the atoms, as in an electride, count as an atom's unless the density has a maximum there."], "structure": {"cell": {"a": 11.74, "b": 4.594, "c": 7.797, "beta": 115.43}, "sites": [["Sr", "4i", 0.3589, 0, 0.223], ["Mg", "2a", 0, 0, 0], ["Mg", "4i", 0.1359, 0, 0.4296], ["Ga", "4i", 0.3557, 0, 0.7846]], "relaxed_in": "r²SCAN", "starting_structure": "a calculated one from the Alexandria database"}, "values": {"mean_charges_e": {"Sr": 1.26, "Mg": 0.93, "Ga": -2.65}, "charges_of_unlike_sites_e": {"Mg1": 1.14, "Mg2": 0.82}, "mean_basin_volumes_Å3": {"Sr": 22.7, "Mg": 15.8, "Ga": 48.6}}, "ground_state": {"method": "r²SCAN", "program": "our DFT code", "energy_above_hull_meV_per_atom": 52, "magnetic_order": "none"}, "run_times": {"this_property": ["Our DFT code, r²SCAN single point with Bader charges (7 atoms, 525 k-points): 11 s on 16 vCPUs (AMD EPYC)."]}}